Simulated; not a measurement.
{"formula": "La2MgPtO6", "space_group": "P2_1/c", "property": "large polarons", "method": {"name": "r²SCAN, by Fröhlich's model and Feynman's solution of it, from the band masses, the Born charges and the vibrations at Γ", "program": "dft", "known_error": "In our tests on six simple semiconductors and halides, the electrons' coupling lay within 20% of the value that follows from measurements in five (listed by Devreese, arXiv:cond-mat/0004497) and was half of it in CuCl (whose measured phonon we took from memory), and holes, edges of d or f bands and compounds of Pb, Bi or Po weren't tested."}, "notes": ["Spin–orbit coupling is left out. Where an edge is made of the levels of Pt, other than s levels, it can change that carrier's mass severalfold, and the other values change with the mass.", "Masses are in electron masses, at the polar phonons' energy from each band edge, and α is the Fröhlich coupling. The model leaves out short-range forces, which can trap a carrier whatever its α.", "Here k is in the reciprocal vectors of the cell that is given.", "The remaining notes are on the crystal's structure and ground state.", "In our tests on compounds of Rh, Ir, Pd, Pt or Au with oxygen or a halogen, the gap in r²SCAN was typically 30 to 50% narrower than HSE06's, which may itself be too wide."], "caution": "Some of these results are doubtful; see the notes after them.", "values": {"electron_frohlich_coupling": null, "electron_polaron_binding_meV": null, "electron_polaron_mass_m_e": null, "hole_frohlich_coupling": 3.67, "hole_polaron_binding_meV": 205, "hole_polaron_mass_m_e": 5.2, "mean_longitudinal_polar_phonon_meV": 53}, "structure": {"cell": {"a": 5.589, "b": 5.642, "c": 9.692, "beta": 125.23}, "sites": [["La", "4e", 0.2589, 0.0414, 0.7498], ["Mg", "2a", 0, 0, 0], ["Pt", "2d", 0.5, 0, 0.5], ["O", "4e", 0.1695, 0.0187, 0.2519], ["O", "4e", 0.2567, 0.7087, 0.0443], ["O", "4e", 0.3372, 0.2129, 0.0446]], "relaxed_in": "r²SCAN", "starting_structure": "a calculated one from the Open Quantum Materials Database"}, "ground_state": {"method": "r²SCAN", "program": "dft", "energy_above_hull_meV_per_atom": 0, "magnetic_order": "none"}, "notes_on_the_results": {"notes": ["ε∞ is 5.03 and ε₀ is 18.9, and 1/ε∞ − 1/ε₀, as a mean over directions, is 0.146. The longitudinal polar modes that screen most lie between 23 and 84 meV. One mean stands for them only roughly.", "Electrons, at Γ: the conductivity mass is 1.8, and α uses ⟨√m⟩² = 1.8. Summed over the polar modes, α is 3.26, and with a mean phonon of 53 meV the length √(ħ/2mω) is 6.3 Å. The polaron is bound by 182 meV, and its mass is 3.7. None of these numbers for the electrons counts as a value, since in r²SCAN another valley at the zone-boundary point k = (0.5, 0.5, −0.5), or a flat stretch of the band, lies within 0.05 eV of their edge, and the model leaves that out.", "Holes, at the zone-boundary point k = (0.5, 0.5, −0.5): the conductivity mass is 2.2, and α uses ⟨√m⟩² = 2.3, over 2 bands. Summed over the polar modes, α is 3.67, and with a mean phonon of 53 meV the length √(ħ/2mω) is 5.6 Å. The polaron is bound by 205 meV, and its mass is 5.2. The bands' mixing, which is left out, would make the polaron heavier. By direction and band, the masses run from about 1.4 to 4.5 or more, so one mass stands for them only roughly. So heavy a carrier, with so short a length, may really be a small polaron, which this model doesn't describe. Another valley at a point near k = (0.5, 0, −1), 0.09 eV further from the gap, is left out."]}, "run_times": {"this_property": ["r²SCAN DFPT Γ-point phonons, permittivity and Born charges with their ground state (20 atoms, 75 k-points, further k-points of its own for the field's response): 63 s on 16 vCPUs (AMD EPYC).", "r²SCAN single point with band energies, 2 runs (20 atoms, 36 k-points, bands at 105 k-points): 11 to 13 s each on 16 vCPUs (AMD EPYC).", "r²SCAN single point with band energies, 5 runs (20 atoms, 36 k-points): from 11 s (bands at 5 k-points) to 18 s (bands at 27 k-points) on 4 vCPUs (AMD EPYC), summing to 68 s.", "Together these used 28 vCPU-minutes."]}}